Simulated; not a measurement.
{"formula": "LiBaYTe3", "space_group": "Cmcm", "property": "refractive index and optical absorption", "method": {"name": "r²SCAN+rVV10 by independent particles, moved to HSE06's gap, without excitons, local fields, phonons or spin–orbit coupling", "program": "dft", "known_error": "In our tests on 54 crystals with direct gaps over 1.2 eV, it missed the refractive index measured below the gap by 3% on average, while Abbe numbers were about a quarter too high, and absorption near the edge was often only half the measured."}, "notes": ["If p, d or f levels of Te form a band edge, spin–orbit coupling mixes them, which can brighten a weak or forbidden transition, though not one that parity forbids, and can shrink the spread between polarisations.", "The onsets share the error of HSE06's gap. In our tests on 150 semiconductors to which it gave 1 to 4 eV, HSE06 missed the measured gap by 0.3 eV on average, and was up to about 1 eV too narrow in ionic ones.", "Coordinates of k are in the reciprocal axes of the conventional cell.", "The remaining notes are on the crystal's structure and ground state.", "The gap in r²SCAN+rVV10 is typically 20 to 30% too narrow, by our tests.", "With spin–orbit coupling a gap in r²SCAN+rVV10 is usually too narrow, so it needn't be nearer the real one than the gap without."], "caution": "Some of these results are doubtful; see the notes after them.", "structure": {"cell": {"a": 4.524, "b": 14.853, "c": 11.422}, "sites": [["Li", "4c", 0, 0.4712, 0.25], ["Ba", "4c", 0, 0.75, 0.25], ["Y", "4a", 0, 0, 0], ["Te", "4c", 0, 0.0733, 0.25], ["Te", "8f", 0, 0.3631, 0.0564]], "relaxed_in": "r²SCAN+rVV10", "starting_structure": "a calculated one, made by putting other elements into a structure from the Materials Project or the Crystallography Open Database and relaxing it with the learned potential PET-OMat"}, "values": {"refractive_index_at_long_wavelengths": 2.63, "electronic_permittivity": 6.9, "refractive_index_at_589_nm": 2.96, "refractive_index_at_589_nm_by_polarisation": {"along a": 3.1, "along b": 2.88, "along c": 2.91}, "birefringence_at_long_wavelengths": 0.079, "birefringence_at_589_nm": 0.225, "abbe_number": null, "onset_of_direct_absorption_at_1_per_μm_eV": 2.21, "onset_above_band_gap_eV": 0.65, "onset_of_direct_absorption_at_10_per_μm_eV": 3.0, "direct_absorption_at_589_nm_per_μm": 0.091, "efficiency_of_an_ideal_solar_cell_0.5_μm_thick_by_direct_absorption_percent": 12.6}, "ground_state": {"method": "r²SCAN+rVV10", "program": "dft", "energy_above_hull_meV_per_atom": 0, "magnetic_order": "none"}, "notes_on_the_results": {"notes": ["Every transition is moved up by 0.33 eV, which makes the least direct gap 1.78 eV, as in HSE06. The band gap in HSE06 is 1.56 eV, and without phonons nothing is absorbed between the two.", "The transition across r²SCAN+rVV10's least direct gap, at the zone-boundary point k = (0, 1, 0), is weak: its Kane energy 2|p|²/m is 0.08 eV, as a mean over polarisations (0.00 along a, 0.00 along b and 0.24 along c). The first transition at that point whose mean Kane energy is 1 eV or more lies 1.08 eV higher.", "Direct absorption that is under 1 per μm, but can still matter in a thick piece, begins at the least direct gap of 1.78 eV.", "Some polarisation reaches 1 per μm at 2.19 eV, and at 2.46 eV all of them do, a spread of 0.27 eV. By axis, it is first reached at 2.19 eV along a, 2.32 eV along b and 2.46 eV along c.", "Up to 9 eV, the mean ε₂, smoothed by 0.1 eV, has peaks of 11 at 3.7 eV and 10 at 5.3 eV.", "Light of 589 nm lies above the direct gap, so the index there is the real part of a complex one, which we haven't tested and which can change fast with the wavelength. The mean index rises by 0.2694 from 656 to 486 nm, for an Abbe number of 7.3, which doesn't count, since the crystal absorbs at or near those wavelengths.", "Sunlight (AM1.5G) offers 26.9 mA/cm² above the band gap of 1.56 eV, of which a film 500 nm thick on a mirror, with no reflection at its front, absorbs 11.0 by direct transitions. With only the radiative loss of a perfect absorber with that gap, a film's efficiency would be 12.6%.", "Spin–orbit coupling, which is left out, narrows the least direct gap by 0.15 eV, and may move the onsets by as much. The absorption at 589 nm could then be much stronger."]}, "run_times": {"this_property": ["HSE06 single point (12 atoms, 48 k-points): 25 s on 32 vCPUs (AMD EPYC).", "r²SCAN+rVV10 single point with independent-particle optics (12 atoms, 40 k-points, 20-point k-mesh for the optics, 159 bands, k·p interpolation between the k-points): 71 s on 4 vCPUs (AMD EPYC).", "r²SCAN+rVV10 single point with independent-particle optics (12 atoms, 40 k-points, 1 k-point for the optics, 40 empty bands): 22 s on 4 vCPUs (AMD EPYC).", "Together these used 20 vCPU-minutes."]}}